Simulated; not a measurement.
{"formula": "Cu2SnF8", "space_group": "C2/m", "property": "band gap", "method": {"name": "HSE06, without phonons or spin–orbit coupling, but for the values that name the coupling", "program": "dft", "known_error": "In our tests on 44 magnetic insulators of 3d metals, HSE06 missed the measured gap, mostly an edge of absorption, by 0.7 eV on average, and was usually too wide."}, "notes": ["Whether the gap is direct is judged in the zone of the magnetic cell, which is twice as large as the crystal's primitive cell and folds its bands.", "Excitations within a partly filled d shell can absorb light far below this gap.", "That is with the moments along c, and is only an estimate, since a magnet's band edges may be other states in the two methods.", "The remaining notes are on the crystal's structure and ground state.", "r²SCAN can choose the wrong magnetic order, or give one to a crystal that really has none."], "values": {"band_gap_eV": 4.01, "gap_type": "indirect", "least_direct_gap_eV": 4.41, "band_gap_with_spin_orbit_eV": 4.0, "sizes_of_the_largest_moments_within_atomic_spheres_μB": {"Cu": 0.82}}, "structure": {"cell": {"a": 8.856, "b": 6.785, "c": 4.556, "beta": 92.6}, "sites": [["Cu", "4i", 0.3836, 0, 0.7397], ["Sn", "2a", 0, 0, 0], ["F", "4i", 0.1692, 0, 0.7283], ["F", "4i", 0.4079, 0, 0.2524], ["F", "8j", 0.1105, 0.2051, 0.2284]], "relaxed_in": "r²SCAN", "starting_structure": "a calculated one from the Alexandria database"}, "ground_state": {"method": "r²SCAN", "program": "dft", "energy_above_hull_meV_per_atom": 49, "band_gap_eV": 0.93, "band_gap_with_spin_orbit_eV": 0.92, "magnetic_order": "antiferromagnetic"}, "notes_on_the_results": {"notes": ["The gap with spin–orbit coupling is HSE06's, less the 0.01 eV that the coupling takes from the gap in r²SCAN on this structure."]}, "run_times": {"this_property": ["HSE06 single point with band energies, 2 runs (22 atoms, 30 k-points, spin-polarised): 41 s (bands at 1 k-point) and 64 s (bands at 7 k-points) on 16 vCPUs (AMD EPYC)."]}}